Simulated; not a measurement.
{"defect": "a regular Si atom, as a place where a carrier may trap itself", "place": "0.9 Å into the amorphous SiO₂ from interface 3, the second interface of SiO₂ with HfO₂", "stack": "HfO₂/SiO₂ on Si(001)", "series": ["regular sites of one stack as traps, in a stack of HfO₂/SiO₂ on Si(001)"], "model": "The clean cell has 289 atoms and is 10.9 × 10.9 Å in the plane. It repeats 16 Å of Si, 6 Å of amorphous SiO₂, 10 Å of amorphous HfO₂ and 6 Å of amorphous SiO₂, with no vacuum. The cell is a periodic stack of 16 Å of Si(001), at its own r²SCAN lattice in the plane, and 10 Å of amorphous HfO₂, of about 9.5 g/cm³, with 6 Å of amorphous SiO₂ between them on each side. The channel's two faces have 24 Si–O and 4 Si–H bonds, and 2 Si–Si between their own atoms. The film has just enough oxygen to close every shell. The learned potentials NEP89 and PET-MAD melted the film and cooled it over about 160 ps, with restraints that kept the faces' chosen bonds, the layers and a small dipole, and kept it from crystallising. It was chosen from several such quenches for a clean gap and a weak field in the channel, in r²SCAN. r²SCAN made and undid 24 defects in it, to let it settle, and relaxed its atoms and its period. A real interface has many local structures, and this is only one model.", "method": "Plane-wave PAW DFT in our DFT code, with waves that fade out about a cutoff of 510 eV and end at 561, the one k-point (¼, ¼, ¼) and 0.01 eV of Gaussian smearing. The meta-GGA r²SCAN and the screened hybrid HSE06 each relaxed all the atoms, at a fixed lattice. The learned potential PET-MAD, which knows no charge, relaxed 40 starts near this site and proposed 8 forms. Rough neutral single points, and then the relaxed states' orbitals, suggested which charges could be stable with the Fermi level between about -1.6 and 2.7 eV on HSE06's scale below. No charge past ±4 was tried, nor past ±2 in a cell that differs from the clean one only by an O atom or an added H. r²SCAN relaxed the likeliest forms, and some that were built by rule, with the charge 0 or −1. In each charge that it held, it also relaxed any new form among the lowest two that another learned potential found from those forms and 32 or more distortions. That search had two rounds, whose starts and forms are counted together, repeats included. The second had more and other distortions, and handed up to twice as many forms to r²SCAN. HSE06 relaxed the lowest of them and further starts, with the charge 0 or −1. Each charge's lowest state was then solved again, in every functional, with a free spin and a search for lower electronic states. A charge counts only if it stays at the defect. Its periodic images are removed by this study's own solution of Komsa and Pasquarello's model, with a Gaussian charge and a fitted dipole between layers of calculated permittivity, lined up at the far atoms. As a check, HSE06 relaxed each state again in a cell of twice the area, without that search. A layer's band edges are calculated apart, in the same functional on a k-mesh, and lined up by the potential at its inner atoms. They are the bulk material's, and lack a thin layer's confinement, though a monolayer's are those of the lone sheet. A crystal's have r²SCAN's shift from spin–orbit coupling, which nothing else has, and a glass's lie in the tails of its bands. No energy has vibrations or temperature.", "known_errors": "Against 10 measured levels of dangling bonds at Si and SiC under SiO₂, HSE06 was 0.58 eV off on average (28% of the gap). That failed our check, as it did no better between like cases than predicting no change. On Si its +1/0 levels were on average 0.31 eV too low (28%), and its 0/−1 levels 0.13 eV too high (12%). On SiC those of a C adatom over a second-layer C, which may not be the measured centre, were 2.01 eV too high (62%). Against 46 measured levels of main-group defects in bulk crystals, placed in the middle of such stacks' channels, HSE06 gave a value for 43, and was 0.13 eV off on average (7% of the gap). That missed our marks, but beat predicting no change between like cases. Against 24 measured levels of transition metals placed likewise, HSE06 was 0.18 eV off on average (13% of the gap). That passed our check. Against 9 measured levels in insulators, which are less surely assigned, HSE06 gave a value for 7, and was 0.54 eV off on average (8% of the insulator's calculated gap), mostly too low. That missed our marks, but beat predicting no change between like cases. Against 36 measured valence offsets at insulators, HSE06 was 0.73 eV off on average (36% of their size), mostly too low. That missed our marks, but beat predicting no change between like cases. HSE06's isotropic hyperfine couplings were a median of 22% from 9 measured ones. That missed our marks, but beat predicting no change between like cases. This stack's HSE06 barrier for holes from Si into amorphous SiO₂, as a mean over its interfaces, is 0.61 eV (14%) under the median of 4 laboratories' measurements. This stack's HSE06 barrier for holes from amorphous HfO₂ into amorphous SiO₂, as a mean over its interfaces, is 0.54 eV (53%) under the median of 2 laboratories' measurements. This stack's HSE06 barrier for electrons from the valence edge of Si into amorphous SiO₂, as a mean over its interfaces, is 0.63 eV (15%) under the median of 2 laboratories' measurements. A 4×4 k-mesh moved r²SCAN's formation energies of seven defects by up to 0.03 eV (about 1%) in a stack on Si that is 12 Å wide, and a Si vacancy's by 0.18 eV (about 5%) in one of 11 Å. The search for forms had one round unless the method says two, and it can miss a lower one, above all in a glass. After one round, a harder search put some charge over 0.1 eV lower in r²SCAN in 18 of 70 random defects, by 0.55 eV on average (19% of those formation energies) and up to 1.3. After two, a third round did so in 8 of 50 others, by 0.47 eV on average (23% of those formation energies) and up to 1.0. A state with fewer than two unpaired electrons had our DFT code's light search for lower electronic states, and its standard one lowered none of 180 such states. In 139 defects, VASP's r²SCAN levels on the same structures differed by 0.02 eV on average (0.8% of the first layer's HSE06 gap).", "notes": ["The clean stack has this site as it stands, so the formation energies are only those of charging or reshaping it.", "None of the other charges that were tried gave HSE06 a deep level in that range. This cell can't show a shallow level.", "The defect may have further levels in its own layer's wider gap, since a charge whose orbital lies in the bands of Si can't be kept on it here."], "conventions": "Edges, levels and orbitals count from each functional's own valence edge of Si, where that layer comes nearest to the defect. A formation energy has the Fermi level there. Atoms keep their numbers in the clean stack. The near atoms' places count from the defect's centre, with z across the layers. Each is at its periodic image nearest that, so a bond may cross the cell's edge. An IAO charge is an atom's charge in our DFT code's intrinsic atomic orbitals.", "the_site_in_the_clean_stack_in_HSE06": {"atoms": [{"atom": "Si198", "bonds_angstrom": ["O 1.591", "O 1.631", "O 1.654", "O 1.688"], "bond_angles_degrees": [92.8, 101.4, 107.1, 112.3, 117.7, 124.9], "iao_charge": 1.77}]}, "band_edges_eV": {"HSE06": {"Si": {"valence": 0.0, "conduction": 1.13}, "amorphous HfO₂": {"valence": -3.22, "conduction": 2.34}, "amorphous SiO₂": {"valence": -3.84, "conduction": 3.63}}, "HISS": {"Si": {"valence": 0.0, "conduction": 1.41}, "amorphous HfO₂": {"valence": -3.63, "conduction": 2.73}, "amorphous SiO₂": {"valence": -4.36, "conduction": 4.18}}, "TASK": {"Si": {"valence": 0.0, "conduction": 1.0}, "amorphous HfO₂": {"valence": -2.97, "conduction": 2.35}, "amorphous SiO₂": {"valence": -3.62, "conduction": 4.88}}, "r²SCAN": {"Si": {"valence": 0.0, "conduction": 0.76}, "amorphous HfO₂": {"valence": -2.72, "conduction": 1.73}, "amorphous SiO₂": {"valence": -3.26, "conduction": 3.11}}, "G₀W₀ from HSE06, in the bulk crystal, on HSE06's scale, with no like correction to the defect's levels": {"known_error": "G₀W₀'s edges aren't shown to be better than the hybrids'. It has no vertex terms or vibrations, its gap of Si is 1.41 eV, or 26% over the 1.12 measured at room temperature, and a start from r²SCAN made seven crystals' gaps 6 to 15% narrower.", "Si": {"valence": -0.55, "conduction": 0.86}}}, "lowest held charges as the Fermi level rises through the gap of Si": {"HSE06": ["0"], "HISS": ["0"], "TASK": ["0"], "r²SCAN": ["0"]}, "charge_states": [{"charge": "0", "formation_energy_eV": {"HSE06": 0.0, "HISS": 0.0, "r²SCAN": 0.0}, "in_HSE06": {"net_spin_moment_mu_B": 0, "atoms": [{"atom": "Si198", "bonds_angstrom": {"O280": 1.591, "O223": 1.631, "O145": 1.655, "O192": 1.688}, "bond_angles_degrees": [92.8, 101.4, 107.1, 112.3, 117.8, 124.9], "iao_charge": 1.77, "iao_charge_in_the_clean_stack": 1.77}], "largest_move_of_a_host_atom_angstrom": {"within 5 Å": 0.0, "beyond": 0.0}, "included_correction_for_periodic_images_eV": 0.0, "near_atoms_angstrom": {"Si198": [0.0, 0.0, 0.0], "O280": [0.69, -1.02, -1.01], "O223": [0.81, -0.1, 1.41], "O145": [-1.65, 0.01, -0.15], "O192": [0.13, 1.65, -0.34], "O209": [-0.96, -2.64, 0.75], "Si166": [1.33, 2.47, -1.16], "Hf266": [-2.32, 2.02, -0.14], "Si257": [2.1, 0.11, 2.38], "O162": [2.79, 1.91, -0.91], "Hf250": [1.54, -2.7, -1.7], "O240": [0.99, 2.28, -2.72], "Si181": [-1.56, -3.35, -0.59], "O155": [-2.96, 1.68, 1.72], "O177": [2.88, 1.51, 2.15], "O219": [-1.97, 2.55, -2.2], "O159": [-0.53, -3.45, -1.86]}}, "change of HSE06's formation energy in a cell of twice the area, eV": 0.0, "higher_forms_without_the_electronic_search": {"r²SCAN": [{"eV_higher": 1.08, "net_spin_moment_mu_B": 0, "new_bonds_angstrom": {"Si198–O209": 1.85}, "broken_bonds_angstrom": {"O192–Si198": 2.84}}, {"eV_higher": 1.51, "net_spin_moment_mu_B": 0, "new_bonds_angstrom": {"O162–Si198": 1.74}, "broken_bonds_angstrom": {"O145–Si198": 3.2}}]}}], "charges_tried_and_not_held": {"HSE06": {"−1": "an electron lay in the stack's own empty states, wholly or in part"}, "r²SCAN": {"−1": "an electron lay in the stack's own empty states, wholly or in part"}}, "run_times": ["r²SCAN relaxation in our DFT code, 6 runs (289 atoms): 120 to 971 s each on 16 vCPUs (AMD EPYC, Intel Xeon).", "search of the defect's forms with the learned potential PET-MAD, 2 runs (289 atoms): 123 to 233 s each on 16 vCPUs (Intel Xeon).", "r²SCAN single point with a search for lower states in our DFT code, 2 runs (289 atoms): 184 to 200 s each on 32 vCPUs (AMD EPYC).", "r²SCAN rough single points on the proposed forms in our DFT code (289 atoms): 149 s on 16 vCPUs (AMD EPYC).", "relaxations with a learned potential, and not DFT, 2 runs (289 atoms): 9 to 12 s each on one shared H100.", "HSE06 relaxation in our DFT code (289 atoms): 481 s on 32 vCPUs (AMD EPYC).", "HSE06 single point with a search for lower states in our DFT code (289 atoms): 74 s on one H100.", "HSE06 relaxation in our DFT code, 4 runs (289 to 578 atoms): 29 to 162 s each on one H200.", "HSE06 single point with a search for lower states in our DFT code (289 atoms): 68 s on one H200.", "HISS single point with a search for lower states in our DFT code, 2 runs (289 atoms): 90 to 100 s each on one H200.", "TASK single point with a search for lower states in our DFT code, 2 runs (289 atoms): 215 to 469 s each on 32 vCPUs (AMD EPYC, Intel Xeon)."]}